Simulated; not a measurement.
{"formula": "LaRuF6", "space_group": "Fm-3m", "property": "magnetic ordering temperature, exchange couplings and magnons", "method": {"name": "r²SCAN fit to collinear orders' energies, with a classical Monte Carlo", "program": "The DFT code and UppASD 6.0.2", "known_error": "On insulators in our tests, it came within a quarter of the measured ordering temperature for 8 of 17, and was mostly too high."}, "notes": ["The couplings are from the energies of collinear orders, with the relaxed crystal held. 10 runs were made, in cells of up to 32 atoms. The k-meshes have 32 to 64 points. The order's distortion, which is averaged out of the structure, is left out of these runs too. It lowers the calculated order, so the model can understate that order's stability and its ordering temperature.", "The Curie–Weiss temperature is much rougher than an ordering temperature, and can have the wrong sign where couplings compete.", "With the same couplings, quantum spins S would have mean-field and Curie–Weiss temperatures (S + 1)/S times as large as these classical ones.", "The remaining notes are on the crystal's structure and ground state.", "r²SCAN can choose the wrong magnetic order, or give one to a crystal that really has none."], "caution": "Some of these results are doubtful; see the notes after them.", "structure": {"cell": {"a": 8.636}, "sites": [["La", "4a", 0, 0, 0], ["Ru", "4b", 0.5, 0.5, 0.5], ["F", "24e", 0.2693, 0, 0]], "relaxed_in": "r²SCAN", "starting_structure": "a calculated one from the Alexandria database"}, "values": {"neel_temperature_K": null}, "ground_state": {"method": "r²SCAN", "program": "dft", "energy_above_hull_meV_per_atom": 116, "magnetic_order": "antiferromagnetic"}, "notes_on_the_results": {"notes": ["Those differ slightly, which adds to the error of any difference between the runs, and can by itself fail a check.", "The fit is too poor for any of the figures below to be given as a value. Such a misfit comes from couplings of more than two spins, from orbitals that are filled differently in different orders, or from longer couplings than could be fitted.", "They are fitted to E = −Σ J e·e over pairs of unit vectors, so a positive J favours parallel spins. There are 2 couplings, out to 8.6 Å, which take in those of longer bonds. Of the couplings, 1 is too small to tell from none, and taken as none. The fit misses the energies by 57 meV per spin, where those energies span 200 meV per spin. The spins are Ru 1.0 μB, by the orders' net moments.", "The chief couplings in meV, each with the first atom's number of such neighbours and how their spins lie: Ru–Ru −7.35 (12 at 6.11 Å, 67% opposed).", "All of one atom's couplings add up to: Ru +29.4 meV. In such a sum each counts as positive where it favours this order. In the model, parallel spins lie 59 meV per spin above this order, with the structure held.", "In the model this order is stable against every small turn, so no spiral, canting or other order lies lower.", "In a classical Monte Carlo (UppASD) it orders at 38 K, against 114 K in mean field. In two directions or three the order has next to no stiffness against a slow twist, since its couplings are weak there, or cancel. The Monte Carlo's figure then rests on what little holds the order together, and on the shape of the sample that was simulated, so it isn't given as a value. Whether and where the real crystal orders would also depend on quantum fluctuations and on the anisotropy, which is left out. The Curie–Weiss temperature is −341 K for these classical spins.", "Magnons, by UppASD's linear spin-wave theory without anisotropy: their band is 118 meV wide, and long waves travel at 77 km/s in the fastest direction. The long waves' speed in the slowest direction couldn't be settled.", "The remaining notes are on the crystal's structure and ground state.", "A distortion to a lower symmetry shifts atoms by up to 0.03 Å, which is averaged out in the structure that is given.", "Without a U, the gap in r²SCAN of a compound with moments on an open d shell can be several times too narrow.", "The ground state leaves out spin–orbit coupling, which is strong on Ru, and can change or remove the moments, and with them the order and any gap."]}, "run_times": {"this_property": ["r²SCAN single point (16 atoms, 64 k-points, spin-polarised): 13 s on 4 vCPUs (AMD EPYC).", "r²SCAN single point, 5 runs (32 atoms, spin-polarised): from 9 s (32 k-points) to 27 s (36 k-points) on 16 vCPUs (AMD EPYC), summing to 82 s.", "r²SCAN single point, 3 runs (16 atoms, 64 k-points, spin-polarised): 27 to 47 s each on 4 vCPUs (AMD EPYC), summing to 1.8 min.", "r²SCAN single point (32 atoms, 32 k-points, spin-polarised): 13 s on 16 vCPUs (AMD EPYC).", "UppASD, classical Heisenberg Monte Carlo temperature scan with the model's ground state and spin waves (2 spins and 12 couplings per cell, supercells of some thousands of spins): 18 s on 16 vCPUs (Intel Xeon).", "Together these used 38 vCPU-minutes."]}}